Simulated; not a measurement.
{"formula": "MgZr2Ga", "space_group": "P4/mmm", "property": "orbital make-up of the electronic states", "method": {"name": "r²SCAN, with Löwdin's projections of the states", "program": "our DFT code", "known_error": "In our tests on 61 crystals, our DFT code and VASP agreed within 0.05 eV on a centre and 1 point on a share nine times in ten, but another choice of orbitals often changes a share by 10 to 60% of itself, and typically moves a centre by 0.1 eV, or by 0.3 for an early metal's d and 0.7 for a metal's p."}, "notes": ["Our DFT code projects the states on free atoms' orbitals, made orthogonal by Löwdin's method, and our own script averages over energy, so counts and shares are approximate.", "A shell's centre is the mean energy of the middle 80% of its filled states, over all its element's atoms, and its marks are the means around their 10% and 90% points. Its count includes its share of the bonds, so a formally empty shell has one too.", "Energies are from the Fermi level, and states are counted down to −17 eV. A shell may have gaps between its marks, so its centre is a mean and needn't be a level. Weight in a distant band can pull a mark far out, and the centre too.", "Densities of states are of both spins, and are converged to about 5%, except beside narrow peaks and in dips. Those at the Fermi level are averaged over about 0.1 eV, so beside a steep edge they take in its tail.", "The rest of the states lies in shells that aren't named, such as most elements' outer s, or in no orbital, as between the atoms. Most metals' empty p shells aren't projected on, so their neighbours' counts and shares take in part of that weight."], "values": {"filled_shells": {"Zr 4d": {"electrons_per_atom": 3.3, "centre_eV": -1.53, "lower_mark_eV": -4.1, "upper_mark_eV": -0.3}, "Ga 4s": {"electrons_per_atom": 1.2, "centre_eV": -6.68, "lower_mark_eV": -7.6, "upper_mark_eV": -4.2}, "Ga 4p": {"electrons_per_atom": 2.7, "centre_eV": -2.35, "lower_mark_eV": -4.3, "upper_mark_eV": -0.9}}, "states_at_the_fermi_level_per_eV_per_atom": 0.84, "mean_states_per_eV_per_atom_in_ranges_from_the_fermi_level": {"−1.5 to 0 eV": 0.8, "−0.3 to 0 eV": 0.69, "0 to 0.3 eV": 0.79, "0 to 1.5 eV": 0.6}, "shares_at_the_fermi_level_percent": {"Zr 4d": 80, "Ga 4p": 8, "the rest": 12}, "states_at_the_fermi_level_per_eV_per_atom_of_its_element": {"Zr 4d": 1.34, "Ga 4s": 0.006, "Ga 4p": 0.26}}, "structure": {"cell": {"a": 4.362, "c": 4.197}, "sites": [["Mg", "1a", 0, 0, 0], ["Zr", "2e", 0, 0.5, 0.5], ["Ga", "1c", 0.5, 0.5, 0]], "relaxed_in": "r²SCAN", "starting_structure": "a calculated one from the Alexandria database"}, "ground_state": {"method": "r²SCAN", "program": "our DFT code", "energy_above_hull_meV_per_atom": 117, "magnetic_order": "none"}, "notes_on_the_results": {"notes": ["Within 1.5 eV of the Fermi level the density of states, per eV and atom and averaged over about 0.1 eV, is highest (1.01) at −1.40 eV. It stays above half of that from −2.33 to +0.72 eV, which reaches beyond those 1.5 eV. Within 1.5 eV of the Fermi level it is lowest (0.43) at +0.90 eV."]}, "run_times": {"this_property": ["Our DFT code, r²SCAN single point with density of states (4 atoms, 576 k-points, 3,600-point k-mesh for the density of states): 12 s on 4 vCPUs (AMD EPYC)."]}}